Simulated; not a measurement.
{"material": "amorphous GeO₂ on InP", "family": "amorphous insulators on silicon, germanium and other cubic channels", "design": {"channel": "InP", "host": "Ge", "guest": null, "share": 0.2, "nitrogen": 0}, "what": "one periodic stack of amorphous GeO₂ and InP(001), with two interfaces", "formula": "In48Ge53O118P40", "method": "A stack is periodic, with two abrupt interfaces on InP(001), and has no native oxide, interlayer, hydrogen or fixed charge. Both of the channel's faces end in In. The insulator has just enough extra anions to take the electrons of the faces' cut bonds. The insulator was melted and quenched between the faces by the learned potential PET-MAD, with every mass set to 25 u, under restraints that keep the channel whole, its back bonds free of anions, the anions apart and the film unpolarised. Then r²SCAN relaxed it for up to about eight steps at one k-point, with the channel's inner planes held, and lined up the two sides by the potentials at their atoms. The insulator's edges are medians over 6 cells of the glass alone, which PET-MAD quenched and r²SCAN relaxed. They are from PBE0 with 1/ε∞ of exact exchange, in one snapshot of PET-MAD's zero-point and 300 K vibrations. The channel's edges are HSE06's at r²SCAN's lattice, with the valence edge raised as spin–orbit coupling raises r²SCAN's. The code is our DFT code, but for the channel's lattice and spin–orbit shift and the glass's ε∞, which are VASP's.", "check_against_measurements": {"summary": "This method failed its check, against internal photoemission from one group on 12 channels and photoemission from seven groups on silicon. Between channels, a change in the insulator's conduction edge over the channel's valence edge was 0.68 eV off (root mean square), where 0.5 was allowed and predicting no change gives 0.70. A change of insulator was 0.69 eV off for electrons, against 0.64, and 0.87 for holes, against 0.92. Without silica, both were about twice as far off as predicting no change. Against internal photoemission, the conduction edges of insulators other than silica lay 0.5 eV too low on silicon, on average, and 0.5 eV too high on germanium. Barriers for holes were 0.7 eV too high on average, and Al₂O₃'s and HfO₂'s on silicon 0.9 to 2.3 eV too high. Nine of the alloy channels weren't compared, SiGe among them. The channel's gap, which the barrier for electrons subtracts, is unchecked, as are the density, the permittivity and the bonds.", "properties": {}}, "caveats": ["The potential feels no long-range field, and it sets where the ions near the interface end up, and so the interface's dipole. Melting eight pairs again in r²SCAN moved their mean barriers by up to 0.7 eV, and the standard errors leave that out.", "A stack has a gap if r²SCAN gives it over 0.3 eV at its one k-point. The others are averaged in, and the mean is unsound if they are the majority.", "By our own rule, a cell is partly crystallised if its cations' strongest Bragg peak is over half a perfect crystal's. Glassy ones have 0.15 to 0.4 of it, and some lie between.", "The hybrid's gaps of these glasses can miss those of real films by about 2 eV either way. Silica's is 9.9 eV against a measured 8.9 (Afanas'ev and Stesmans, 2000)."], "this_stack": {"electron_barrier_ev": 1.166, "hole_barrier_ev": 4.15, "r2scan_gap_at_one_k_point_ev": 1.101}, "mean_of_all_stacks": {"electron_barrier_ev": 1.471, "hole_barrier_ev": 3.845, "percent_with_a_gap": 70.0}, "partly_crystallised": false, "strongest_bragg_peak_of_the_cations": 0.23, "mean_atom_of_the_channel_faces": {"bonds_to_insulator_anions": 2.75, "bonds_to_insulator_cations": 0.312, "bonds_along_the_face": 0.0, "share_with_under_four_bonds": 0.0}, "largest_force_left_ev_angstrom": 0.214, "quench_ps": 14.4, "structure_from_learned_potential": {"lattice_angstrom": [[11.81, 0.0, 0.0], [0.0, 11.81, 0.0], [0.0, 0.0, 35.171]], "sites_fractional": [["In", 0.0038, 0.9853, 0.4125], ["In", 0.264, 0.2731, 0.4282], ["In", 0.0072, 0.5129, 0.4388], ["In", 0.2617, 0.7664, 0.423], ["In", 0.4857, 0.009, 0.4102], ["In", 0.7692, 0.2614, 0.4239], ["In", 0.5134, 0.494, 0.4202], ["In", 0.7662, 0.736, 0.4286], ["P", 0.1212, 0.3831, 0.3874], ["P", 0.3645, 0.1452, 0.3744], ["P", 0.1363, 0.8686, 0.3727], ["P", 0.3788, 0.6254, 0.3826], ["P", 0.6363, 0.3723, 0.3777], ["P", 0.878, 0.1273, 0.3796], ["P", 0.6295, 0.8696, 0.3829], ["P", 0.8814, 0.6165, 0.38], ["In", 0.007, 0.2558, 0.3388], ["In", 0.2529, 0.0053, 0.3347], ["In", 0.9969, 0.7439, 0.3368], ["In", 0.2473, 0.5014, 0.3397], ["In", 0.505, 0.2541, 0.3355], ["In", 0.7464, 0.9987, 0.338], ["In", 0.5029, 0.75, 0.3382], ["In", 0.7551, 0.5051, 0.3366], ["P", 0.125, 0.125, 0.2938], ["P", 0.375, 0.375, 0.2938], ["P", 0.125, 0.625, 0.2938], ["P", 0.375, 0.875, 0.2938], ["P", 0.625, 0.125, 0.2938], ["P", 0.875, 0.375, 0.2938], ["P", 0.625, 0.625, 0.2938], ["P", 0.875, 0.875, 0.2938], ["In", 0.0, 0.0, 0.2518], ["In", 0.25, 0.25, 0.2518], ["In", 0.0, 0.5, 0.2518], ["In", 0.25, 0.75, 0.2518], ["In", 0.5, 0.0, 0.2518], ["In", 0.75, 0.25, 0.2518], ["In", 0.5, 0.5, 0.2518], ["In", 0.75, 0.75, 0.2518], ["P", 0.125, 0.375, 0.2099], ["P", 0.375, 0.125, 0.2099], ["P", 0.125, 0.875, 0.2099], ["P", 0.375, 0.625, 0.2099], ["P", 0.625, 0.375, 0.2099], ["P", 0.875, 0.125, 0.2099], ["P", 0.625, 0.875, 0.2099], ["P", 0.875, 0.625, 0.2099], ["In", 0.0, 0.25, 0.1679], ["In", 0.25, 0.0, 0.1679], ["In", 0.0, 0.75, 0.1679], ["In", 0.25, 0.5, 0.1679], ["In", 0.5, 0.25, 0.1679], ["In", 0.75, 0.0, 0.1679], ["In", 0.5, 0.75, 0.1679], ["In", 0.75, 0.5, 0.1679], ["P", 0.125, 0.125, 0.1259], ["P", 0.375, 0.375, 0.1259], ["P", 0.125, 0.625, 0.1259], ["P", 0.375, 0.875, 0.1259], ["P", 0.625, 0.125, 0.1259], ["P", 0.875, 0.375, 0.1259], ["P", 0.625, 0.625, 0.1259], ["P", 0.875, 0.875, 0.1259], ["In", 0.0065, 0.9943, 0.0844], ["In", 0.2555, 0.2435, 0.0861], ["In", 0.0091, 0.4966, 0.0841], ["In", 0.2488, 0.7487, 0.0837], ["In", 0.5041, 0.9951, 0.084], ["In", 0.7553, 0.2474, 0.0857], ["In", 0.5068, 0.4999, 0.0857], ["In", 0.7506, 0.7483, 0.0832], ["P", 0.1403, 0.3705, 0.0444], ["P", 0.3836, 0.1275, 0.044], ["P", 0.1254, 0.8723, 0.0395], ["P", 0.3828, 0.6247, 0.0459], ["P", 0.6476, 0.3879, 0.0455], ["P", 0.8898, 0.131, 0.0448], ["P", 0.6235, 0.8691, 0.0399], ["P", 0.8929, 0.6337, 0.0439], ["In", 0.0129, 0.252, 0.002], ["In", 0.2495, 0.0095, 0.0032], ["In", 0.994, 0.7591, 0.995], ["In", 0.2957, 0.4675, 0.0064], ["In", 0.5198, 0.2607, 0.0096], ["In", 0.7569, 0.0105, 0.0086], ["In", 0.4758, 0.7577, 0.9991], ["In", 0.7908, 0.4928, 0.0039], ["O", 0.6581, 0.9081, 0.6474], ["O", 0.7442, 0.5576, 0.5171], ["O", 0.6127, 0.1344, 0.4303], ["Ge", 0.4776, 0.1466, 0.6005], ["O", 0.3079, 0.1671, 0.4717], ["O", 0.8224, 0.3885, 0.8097], ["Ge", 0.6421, 0.5553, 0.6669], ["O", 0.7955, 0.332, 0.6012], ["O", 0.5261, 0.9869, 0.9604], ["Ge", 0.7026, 0.2639, 0.5699], ["O", 0.5106, 0.6312, 0.5201], ["O", 0.0352, 0.2618, 0.9386], ["O", 0.5965, 0.1034, 0.8954], ["O", 0.1321, 0.1291, 0.9808], ["O", 0.5775, 0.2549, 0.595], ["O", 0.1046, 0.6851, 0.4387], ["O", 0.6941, 0.7985, 0.92], ["Ge", 0.6318, 0.0434, 0.6651], ["O", 0.4386, 0.8326, 0.5298], ["O", 0.9863, 0.7112, 0.6858], ["Ge", 0.9275, 0.3832, 0.5856], ["Ge", 0.1776, 0.4932, 0.5245], ["Ge", 0.9983, 0.7517, 0.4658], ["O", 0.4535, 0.8369, 0.6147], ["O", 0.6734, 0.2114, 0.7698], ["Ge", 0.0657, 0.5997, 0.6029], ["O", 0.2522, 0.2472, 0.7367], ["O", 0.0121, 0.7386, 0.6071], ["O", 0.0066, 0.7056, 0.9403], ["O", 0.2942, 0.0596, 0.9428], ["O", 0.1292, 0.8991, 0.6571], ["O", 0.4271, 0.8891, 0.8957], ["Ge", 0.6999, 0.8408, 0.7983], ["O", 0.3523, 0.5218, 0.6828], ["Ge", 0.9859, 0.7679, 0.8156], ["Ge", 0.8402, 0.0844, 0.5239], ["Ge", 0.8009, 0.8949, 0.934], ["O", 0.994, 0.2916, 0.7635], ["O", 0.6025, 0.9781, 0.4928], ["O", 0.3598, 0.4945, 0.9132], ["Ge", 0.0786, 0.742, 0.8994], ["Ge", 0.7119, 0.0817, 0.7493], ["O", 0.7671, 0.752, 0.7184], ["O", 0.3981, 0.2912, 0.6738], ["O", 0.8669, 0.1568, 0.8101], ["Ge", 0.4848, 0.5903, 0.9103], ["O", 0.7556, 0.5835, 0.9569], ["O", 0.775, 0.6229, 0.8736], ["Ge", 0.5353, 0.2026, 0.8645], ["O", 0.4638, 0.1225, 0.8304], ["O", 0.1164, 0.4577, 0.4818], ["O", 0.1138, 0.0646, 0.4479], ["Ge", 0.0083, 0.8135, 0.6497], ["O", 0.7603, 0.1141, 0.6573], ["Ge", 0.8838, 0.0419, 0.6449], ["O", 0.446, 0.4099, 0.9785], ["O", 0.3126, 0.5529, 0.5216], ["O", 0.6437, 0.8291, 0.8474], ["O", 0.9139, 0.8557, 0.4424], ["O", 0.7899, 0.5581, 0.6668], ["O", 0.0783, 0.0768, 0.7651], ["O", 0.0945, 0.5772, 0.5554], ["O", 0.2552, 0.7521, 0.5545], ["Ge", 0.555, 0.802, 0.6483], ["O", 0.0898, 0.4749, 0.9104], ["O", 0.3491, 0.2177, 0.5946], ["O", 0.9635, 0.4967, 0.6145], ["O", 0.0043, 0.1042, 0.6661], ["O", 0.3464, 0.8673, 0.9769], ["O", 0.3366, 0.9416, 0.4396], ["O", 0.5838, 0.4483, 0.4761], ["Ge", 0.1988, 0.8293, 0.5168], ["O", 0.1425, 0.0711, 0.5981], ["O", 0.7042, 0.3333, 0.5265], ["O", 0.5337, 0.207, 0.5011], ["O", 0.8462, 0.3902, 0.46], ["Ge", 0.3693, 0.014, 0.8188], ["O", 0.5983, 0.493, 0.9063], ["Ge", 0.3974, 0.952, 0.9387], ["Ge", 0.1214, 0.2156, 0.8515], ["O", 0.2383, 0.1136, 0.6727], ["O", 0.486, 0.6763, 0.9489], ["O", 0.2267, 0.9735, 0.5127], ["O", 0.8718, 0.8701, 0.8898], ["O", 0.2114, 0.2188, 0.8125], ["O", 0.7364, 0.1236, 0.5575], ["O", 0.6575, 0.1545, 0.991], ["Ge", 0.9497, 0.1495, 0.7671], ["O", 0.6556, 0.2714, 0.8465], ["O", 0.847, 0.4193, 0.9059], ["Ge", 0.2605, 0.2541, 0.6868], ["O", 0.0514, 0.8985, 0.8189], ["O", 0.4411, 0.8812, 0.8185], ["O", 0.1128, 0.8867, 0.8991], ["Ge", 0.2036, 0.5106, 0.6794], ["O", 0.3655, 0.4475, 0.6085], ["Ge", 0.1313, 0.0459, 0.6475], ["O", 0.2606, 0.9982, 0.8521], ["Ge", 0.6212, 0.7232, 0.7255], ["O", 0.2878, 0.7517, 0.4827], ["O", 0.4788, 0.6698, 0.8674], ["O", 0.0543, 0.8097, 0.5076], ["Ge", 0.6918, 0.8796, 0.5167], ["Ge", 0.7658, 0.7688, 0.875], ["O", 0.9789, 0.1329, 0.5305], ["Ge", 0.2465, 0.0348, 0.4672], ["Ge", 0.8593, 0.6471, 0.699], ["Ge", 0.1174, 0.9653, 0.857], ["O", 0.0074, 0.6944, 0.858], ["O", 0.6032, 0.5806, 0.7152], ["O", 0.6978, 0.7598, 0.4885], ["O", 0.7507, 0.0303, 0.9454], ["Ge", 0.4847, 0.3466, 0.492], ["O", 0.1627, 0.5938, 0.641], ["O", 0.2119, 0.6731, 0.8978], ["O", 0.8655, 0.877, 0.9788], ["O", 0.6165, 0.0401, 0.7153], ["O", 0.2083, 0.3679, 0.5513], ["O", 0.3132, 0.038, 0.7739], ["O", 0.5725, 0.4332, 0.6544], ["O", 0.8874, 0.8978, 0.6564], ["Ge", 0.9761, 0.3991, 0.9302], ["O", 0.9321, 0.4065, 0.9795], ["O", 0.2743, 0.3065, 0.954], ["O", 0.6242, 0.626, 0.4411], ["O", 0.8549, 0.0863, 0.7351], ["O", 0.4952, 0.2174, 0.9517], ["O", 0.8288, 0.7839, 0.8193], ["O", 0.2083, 0.5735, 0.9719], ["Ge", 0.3419, 0.3505, 0.5712], ["Ge", 0.0403, 0.5796, 0.7533], ["Ge", 0.6276, 0.6094, 0.4914], ["O", 0.9117, 0.051, 0.5964], ["Ge", 0.4241, 0.4241, 0.6532], ["O", 0.5237, 0.7998, 0.6983], ["O", 0.9059, 0.5539, 0.7347], ["Ge", 0.7448, 0.5298, 0.9116], ["O", 0.0447, 0.502, 0.7961], ["O", 0.7034, 0.9811, 0.7874], ["Ge", 0.211, 0.1461, 0.7688], ["O", 0.7784, 0.1464, 0.4816], ["O", 0.0243, 0.2743, 0.5959], ["O", 0.0239, 0.3258, 0.8477], ["O", 0.3967, 0.3741, 0.4516], ["O", 0.1688, 0.3653, 0.6738], ["O", 0.4786, 0.0353, 0.5688], ["O", 0.8286, 0.9387, 0.5192], ["Ge", 0.6064, 0.1056, 0.9452], ["Ge", 0.4896, 0.8142, 0.8593], ["O", 0.5061, 0.0959, 0.647], ["O", 0.6024, 0.6667, 0.637], ["O", 0.4491, 0.3746, 0.5387], ["O", 0.0334, 0.7185, 0.7727], ["O", 0.9028, 0.6388, 0.4678], ["Ge", 0.214, 0.5483, 0.9241], ["Ge", 0.1866, 0.1931, 0.9379], ["Ge", 0.9705, 0.3778, 0.8038], ["Ge", 0.372, 0.6925, 0.5232], ["Ge", 0.805, 0.4265, 0.5068], ["Ge", 0.0225, 0.1365, 0.5785], ["O", 0.0443, 0.0921, 0.862], ["O", 0.9243, 0.4104, 0.5367], ["O", 0.4474, 0.306, 0.8853], ["O", 0.1565, 0.5586, 0.7244], ["Ge", 0.6278, 0.1168, 0.4789], ["O", 0.6454, 0.8616, 0.5636], ["Ge", 0.4119, 0.336, 0.9335], ["O", 0.61, 0.7497, 0.7748], ["Ge", 0.4986, 0.8891, 0.5696], ["Ge", 0.7524, 0.2569, 0.8096], ["O", 0.2144, 0.2195, 0.8899]]}, "structure_after_r2scan": {"lattice_angstrom": [[11.81, 0.0, 0.0], [0.0, 11.81, 0.0], [0.0, 0.0, 35.171]], "sites_fractional": [["In", 0.9903, 0.9925, 0.4116], ["In", 0.2536, 0.2703, 0.4259], ["In", 0.9863, 0.5066, 0.4368], ["In", 0.2475, 0.7638, 0.4182], ["In", 0.4807, 0.0066, 0.4088], ["In", 0.7315, 0.2756, 0.4211], ["In", 0.5001, 0.4961, 0.4233], ["In", 0.7659, 0.7317, 0.4208], ["P", 0.1135, 0.3818, 0.3861], ["P", 0.3614, 0.1441, 0.3735], ["P", 0.1244, 0.8752, 0.3717], ["P", 0.3724, 0.6257, 0.3813], ["P", 0.6162, 0.3846, 0.3736], ["P", 0.8634, 0.1364, 0.3807], ["P", 0.6264, 0.8687, 0.3816], ["P", 0.8831, 0.6101, 0.3764], ["In", 0.0017, 0.2521, 0.339], ["In", 0.2509, 0.004, 0.3344], ["In", 0.9966, 0.7434, 0.3356], ["In", 0.2438, 0.4978, 0.3394], ["In", 0.501, 0.2508, 0.3341], ["In", 0.7469, 0.0003, 0.3381], ["In", 0.5001, 0.7473, 0.3377], ["In", 0.7512, 0.5018, 0.3349], ["P", 0.125, 0.125, 0.2938], ["P", 0.375, 0.375, 0.2938], ["P", 0.125, 0.625, 0.2938], ["P", 0.375, 0.875, 0.2938], ["P", 0.625, 0.125, 0.2938], ["P", 0.875, 0.375, 0.2938], ["P", 0.625, 0.625, 0.2938], ["P", 0.875, 0.875, 0.2938], ["In", 0.0, 0.0, 0.2518], ["In", 0.25, 0.25, 0.2518], ["In", 0.0, 0.5, 0.2518], ["In", 0.25, 0.75, 0.2518], ["In", 0.5, 0.0, 0.2518], ["In", 0.75, 0.25, 0.2518], ["In", 0.5, 0.5, 0.2518], ["In", 0.75, 0.75, 0.2518], ["P", 0.125, 0.375, 0.2099], ["P", 0.375, 0.125, 0.2099], ["P", 0.125, 0.875, 0.2099], ["P", 0.375, 0.625, 0.2099], ["P", 0.625, 0.375, 0.2099], ["P", 0.875, 0.125, 0.2099], ["P", 0.625, 0.875, 0.2099], ["P", 0.875, 0.625, 0.2099], ["In", 0.0, 0.25, 0.1679], ["In", 0.25, 0.0, 0.1679], ["In", 0.0, 0.75, 0.1679], ["In", 0.25, 0.5, 0.1679], ["In", 0.5, 0.25, 0.1679], ["In", 0.75, 0.0, 0.1679], ["In", 0.5, 0.75, 0.1679], ["In", 0.75, 0.5, 0.1679], ["P", 0.125, 0.125, 0.1259], ["P", 0.375, 0.375, 0.1259], ["P", 0.125, 0.625, 0.1259], ["P", 0.375, 0.875, 0.1259], ["P", 0.625, 0.125, 0.1259], ["P", 0.875, 0.375, 0.1259], ["P", 0.625, 0.625, 0.1259], ["P", 0.875, 0.875, 0.1259], ["In", 0.0031, 0.9956, 0.084], ["In", 0.252, 0.2461, 0.0856], ["In", 0.0061, 0.4981, 0.084], ["In", 0.2459, 0.7509, 0.0832], ["In", 0.5006, 0.997, 0.0832], ["In", 0.7502, 0.2508, 0.0855], ["In", 0.5028, 0.5022, 0.0856], ["In", 0.7469, 0.7518, 0.083], ["P", 0.1327, 0.3701, 0.0427], ["P", 0.3742, 0.125, 0.042], ["P", 0.1141, 0.8668, 0.0375], ["P", 0.3803, 0.6275, 0.0439], ["P", 0.6354, 0.3843, 0.0436], ["P", 0.8801, 0.1297, 0.0438], ["P", 0.6185, 0.87, 0.0373], ["P", 0.8851, 0.6319, 0.0427], ["In", 0.0, 0.2525, 0.0014], ["In", 0.2356, 0.0076, 0.0024], ["In", 0.9802, 0.7529, 0.9919], ["In", 0.2831, 0.4769, 0.0054], ["In", 0.5066, 0.2585, 0.0064], ["In", 0.7483, 0.0139, 0.005], ["In", 0.4711, 0.7593, 0.9956], ["In", 0.7765, 0.4939, 0.0037], ["O", 0.6222, 0.873, 0.648], ["O", 0.6981, 0.5415, 0.516], ["O", 0.6094, 0.1289, 0.4297], ["Ge", 0.4473, 0.1097, 0.5914], ["O", 0.304, 0.1664, 0.4695], ["O", 0.7845, 0.3704, 0.8026], ["Ge", 0.6033, 0.5241, 0.6668], ["O", 0.7729, 0.3045, 0.5991], ["O", 0.5113, 0.9802, 0.9547], ["Ge", 0.678, 0.2379, 0.5681], ["O", 0.4691, 0.6045, 0.4822], ["O", 0.008, 0.2523, 0.9364], ["O", 0.5881, 0.1095, 0.8916], ["O", 0.111, 0.1221, 0.9794], ["O", 0.5493, 0.2182, 0.5902], ["O", 0.0909, 0.6818, 0.4352], ["O", 0.6653, 0.7929, 0.9203], ["Ge", 0.5954, 0.0142, 0.6593], ["O", 0.4719, 0.752, 0.5326], ["O", 0.9432, 0.6917, 0.6787], ["Ge", 0.8947, 0.3714, 0.5806], ["Ge", 0.1617, 0.4765, 0.5216], ["Ge", 0.9867, 0.7483, 0.4631], ["O", 0.4225, 0.8069, 0.6131], ["O", 0.6384, 0.1937, 0.7622], ["Ge", 0.0376, 0.5799, 0.5993], ["O", 0.2202, 0.231, 0.7359], ["O", 0.9916, 0.7212, 0.6012], ["O", 0.9743, 0.6901, 0.9372], ["O", 0.2728, 0.0528, 0.9402], ["O", 0.0903, 0.8791, 0.6539], ["O", 0.3992, 0.8923, 0.8915], ["Ge", 0.6652, 0.822, 0.7966], ["O", 0.318, 0.4907, 0.6783], ["Ge", 0.9488, 0.7482, 0.8125], ["Ge", 0.832, 0.0674, 0.5244], ["Ge", 0.7791, 0.8861, 0.9321], ["O", 0.9566, 0.2698, 0.7598], ["O", 0.5951, 0.9609, 0.4897], ["O", 0.3322, 0.4851, 0.9101], ["Ge", 0.0451, 0.7235, 0.8959], ["Ge", 0.6759, 0.061, 0.7442], ["O", 0.7278, 0.7258, 0.7137], ["O", 0.3573, 0.2583, 0.6678], ["O", 0.8228, 0.1372, 0.8052], ["Ge", 0.4564, 0.5788, 0.9092], ["O", 0.7265, 0.5765, 0.9559], ["O", 0.7382, 0.6125, 0.8724], ["Ge", 0.5021, 0.192, 0.8621], ["O", 0.4292, 0.1006, 0.8313], ["O", 0.1043, 0.4538, 0.4777], ["O", 0.1153, 0.0724, 0.4415], ["Ge", 0.9715, 0.7939, 0.6436], ["O", 0.7188, 0.0875, 0.6466], ["Ge", 0.8485, 0.0248, 0.637], ["O", 0.4217, 0.4016, 0.9748], ["O", 0.2965, 0.5392, 0.5233], ["O", 0.6104, 0.8171, 0.8455], ["O", 0.9049, 0.8535, 0.4389], ["O", 0.7505, 0.5312, 0.6632], ["O", 0.0427, 0.0586, 0.7607], ["O", 0.0782, 0.558, 0.553], ["O", 0.26, 0.7557, 0.5487], ["Ge", 0.5156, 0.7703, 0.6493], ["O", 0.0649, 0.4618, 0.9071], ["O", 0.3266, 0.1891, 0.5822], ["O", 0.9259, 0.4868, 0.6094], ["O", 0.9628, 0.0836, 0.6624], ["O", 0.3333, 0.8631, 0.9753], ["O", 0.3297, 0.939, 0.4362], ["O", 0.6026, 0.3845, 0.4652], ["Ge", 0.1908, 0.8266, 0.5127], ["O", 0.1202, 0.062, 0.5989], ["O", 0.6774, 0.312, 0.5259], ["O", 0.5166, 0.1757, 0.4993], ["O", 0.8291, 0.388, 0.4574], ["Ge", 0.3336, 0.9958, 0.8178], ["O", 0.5696, 0.4808, 0.905], ["Ge", 0.3773, 0.9476, 0.9368], ["Ge", 0.079, 0.1973, 0.8497], ["O", 0.195, 0.0898, 0.6753], ["O", 0.4539, 0.6715, 0.9458], ["O", 0.2179, 0.9702, 0.508], ["O", 0.8389, 0.8566, 0.8859], ["O", 0.1674, 0.2054, 0.8101], ["O", 0.7128, 0.1004, 0.5532], ["O", 0.6445, 0.1549, 0.9858], ["Ge", 0.9118, 0.128, 0.7637], ["O", 0.6058, 0.2657, 0.8364], ["O", 0.8207, 0.4114, 0.9045], ["Ge", 0.223, 0.2314, 0.6863], ["O", 0.0171, 0.8777, 0.8137], ["O", 0.4048, 0.8627, 0.816], ["O", 0.0735, 0.8696, 0.8949], ["Ge", 0.1686, 0.4862, 0.6768], ["O", 0.3479, 0.4175, 0.6026], ["Ge", 0.0937, 0.0263, 0.6471], ["O", 0.2186, 0.9793, 0.8479], ["Ge", 0.5849, 0.6941, 0.7253], ["O", 0.2773, 0.7474, 0.4781], ["O", 0.4477, 0.6583, 0.8658], ["O", 0.0466, 0.8068, 0.5043], ["Ge", 0.6792, 0.8724, 0.5188], ["Ge", 0.7287, 0.7578, 0.8751], ["O", 0.9712, 0.1197, 0.5277], ["Ge", 0.2423, 0.0349, 0.4635], ["Ge", 0.8212, 0.6229, 0.6942], ["Ge", 0.0759, 0.9468, 0.8529], ["O", 0.9752, 0.6742, 0.8542], ["O", 0.5685, 0.5505, 0.7152], ["O", 0.6848, 0.7565, 0.4885], ["O", 0.7335, 0.0241, 0.9412], ["Ge", 0.4833, 0.3172, 0.4865], ["O", 0.1319, 0.5681, 0.6378], ["O", 0.1805, 0.6596, 0.8938], ["O", 0.8525, 0.8725, 0.975], ["O", 0.5812, 0.0255, 0.7089], ["O", 0.196, 0.3459, 0.5437], ["O", 0.2802, 0.0251, 0.7726], ["O", 0.5377, 0.4002, 0.6537], ["O", 0.8498, 0.8781, 0.6431], ["Ge", 0.9509, 0.3907, 0.9289], ["O", 0.9141, 0.4041, 0.9779], ["O", 0.2456, 0.2987, 0.948], ["O", 0.6447, 0.6052, 0.4365], ["O", 0.8201, 0.0627, 0.7308], ["O", 0.4733, 0.2085, 0.9486], ["O", 0.7947, 0.7681, 0.8156], ["O", 0.1817, 0.5657, 0.9692], ["Ge", 0.3308, 0.3276, 0.5629], ["Ge", 0.0044, 0.5594, 0.7498], ["Ge", 0.617, 0.6236, 0.4854], ["O", 0.8908, 0.0508, 0.5903], ["Ge", 0.3897, 0.3921, 0.649], ["O", 0.4829, 0.768, 0.6987], ["O", 0.8744, 0.53, 0.7286], ["Ge", 0.7159, 0.5187, 0.9113], ["O", 0.0097, 0.4787, 0.7914], ["O", 0.6615, 0.9583, 0.7809], ["Ge", 0.1742, 0.129, 0.7677], ["O", 0.7754, 0.1265, 0.4815], ["O", 0.0055, 0.2739, 0.5898], ["O", 0.9816, 0.3075, 0.8447], ["O", 0.3907, 0.3668, 0.4494], ["O", 0.1312, 0.3412, 0.6718], ["O", 0.4344, 0.9914, 0.5618], ["O", 0.8198, 0.9207, 0.5201], ["Ge", 0.5906, 0.1012, 0.9416], ["Ge", 0.4551, 0.8022, 0.858], ["O", 0.4699, 0.0572, 0.6381], ["O", 0.5569, 0.6337, 0.6371], ["O", 0.4397, 0.3613, 0.5317], ["O", 0.991, 0.6974, 0.7686], ["O", 0.8872, 0.6392, 0.4657], ["Ge", 0.1874, 0.537, 0.9216], ["Ge", 0.1591, 0.1822, 0.9358], ["Ge", 0.9327, 0.3566, 0.8001], ["Ge", 0.3565, 0.6707, 0.5143], ["Ge", 0.7621, 0.4131, 0.502], ["Ge", 0.0095, 0.1333, 0.5761], ["O", 0.9998, 0.0726, 0.855], ["O", 0.8846, 0.4045, 0.5326], ["O", 0.4121, 0.2931, 0.8825], ["O", 0.1216, 0.5428, 0.7205], ["Ge", 0.6262, 0.1009, 0.4782], ["O", 0.6299, 0.8608, 0.5656], ["Ge", 0.3856, 0.3238, 0.9315], ["O", 0.5786, 0.7251, 0.774], ["Ge", 0.479, 0.8516, 0.5691], ["Ge", 0.7107, 0.2409, 0.8033], ["O", 0.175, 0.1912, 0.8866]]}, "definitions": "The barrier for holes is the channel's valence edge less the insulator's, and that for electrons is the insulator's conduction edge less the channel's. By our own rule, the glass's valence edge passes over one filled level for every 20 anions, which in oxides usually puts it 0.2 to 0.7 eV under the highest, and with nitrogen can put it further. Its conduction edge passes over up to as many empty levels that are spread over fewer than ten atoms.", "run_times": ["r²SCAN and HSE06 on the channel's crystal in our DFT code (8 atoms): 28 s on 16 vCPUs (AMD EPYC).", "melt, quench and vibrations of the glass with PET-MAD, 6 runs (114 atoms): 2,234 to 2,953 s each on 4 vCPUs (AMD EPYC).", "r²SCAN relaxation of the glass in our DFT code, 6 runs (114 atoms): 148 to 634 s each on 16 vCPUs (AMD EPYC, Intel Xeon).", "levels of the glass in our DFT code, once with HSE06 and twice with dielectric-dependent PBE0, 6 runs (114 atoms): 408 to 4,064 s each on 16 vCPUs (AMD EPYC, Intel Xeon).", "melt and quench of the insulator on the channel with PET-MAD, 10 runs (259 atoms): 1,018 to 1,522 s each on 16 vCPUs (AMD EPYC, Intel Xeon).", "r²SCAN relaxation of the stack in our DFT code, 10 runs (259 atoms): 224 to 1,243 s each on 16 vCPUs (AMD EPYC, Intel Xeon)."]}